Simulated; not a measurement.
{"formula": "Cs2TlIrBr6", "space_group": "Fm-3m", "property": "refractive index and optical absorption", "method": {"name": "r²SCAN+rVV10 by independent particles, moved to HSE06's gap, without excitons, local fields, phonons or spin–orbit coupling", "program": "dft", "known_error": "In our tests on 54 crystals with direct gaps over 1.2 eV, it missed the refractive index measured below the gap by 3% on average, while Abbe numbers were about a quarter too high, and absorption near the edge was often only half the measured."}, "notes": ["If p, d or f levels of Tl and Ir form a band edge, spin–orbit coupling mixes them, which can brighten a weak or forbidden transition, though not one that parity forbids.", "If this gap lies between the filled and the empty d levels of Ir, excitations within that shell can absorb light far below it.", "The onsets share the error of HSE06's gap. In our tests on nine compounds of Pd, Pt or Ir without moments, none an oxide, fluoride or chloride, HSE06 missed the measured gap by 0.3 eV on average, either way.", "In our tests on five halides of Tl or Pb, HSE06's gap with the coupling was 0.4 to 1.0 eV narrower than the measured one.", "Coordinates of k are in the reciprocal axes of the conventional cell.", "The remaining notes are on the crystal's structure and ground state.", "In our tests on compounds of Rh, Ir, Pd, Pt or Au with oxygen or a halogen, the gap in r²SCAN+rVV10 was typically 30 to 50% narrower than HSE06's, which may itself be too wide.", "With spin–orbit coupling a gap in r²SCAN+rVV10 is usually too narrow, so it needn't be nearer the real one than the gap without."], "caution": "Some of these results are doubtful; see the notes after them.", "structure": {"cell": {"a": 11.093}, "sites": [["Cs", "8c", 0.25, 0.25, 0.25], ["Tl", "4a", 0, 0, 0], ["Ir", "4b", 0.5, 0.5, 0.5], ["Br", "24e", 0.2749, 0, 0]], "relaxed_in": "r²SCAN+rVV10", "starting_structure": "a calculated one from the Open Quantum Materials Database"}, "values": {"refractive_index_at_long_wavelengths": 2.14, "electronic_permittivity": 4.56, "refractive_index_at_589_nm": 2.28, "abbe_number": 8.7, "onset_of_direct_absorption_at_1_per_μm_eV": 2.86, "onset_above_band_gap_eV": 0.13, "onset_of_direct_absorption_at_10_per_μm_eV": 3.39, "direct_absorption_at_589_nm_per_μm": 0, "efficiency_of_an_ideal_solar_cell_0.5_μm_thick_by_direct_absorption_percent": 5.6}, "ground_state": {"method": "r²SCAN+rVV10", "program": "dft", "energy_above_hull_meV_per_atom": 14, "magnetic_order": "none"}, "notes_on_the_results": {"notes": ["Every transition is moved up by 0.96 eV, which makes the least direct gap 2.84 eV, as in HSE06. The band gap in HSE06 is 2.74 eV, and without phonons nothing is absorbed between the two.", "The transition across r²SCAN+rVV10's least direct gap, at a point near k = (0.52, 0.52, 0.01), is weak: its Kane energy 2|p|²/m is 0.06 eV, as a mean over polarisations. The first transition at that point whose mean Kane energy is 1 eV or more lies 0.81 eV higher.", "Up to 10 eV, the mean ε₂, smoothed by 0.1 eV, has peaks of 7.5 at 4.1 eV, 2.1 at 5.4 eV, 3.6 at 6.4 eV and 4.0 at 8.5 eV.", "Sunlight (AM1.5G) offers 3.6 mA/cm² above the band gap of 2.74 eV, of which a film 500 nm thick on a mirror, with no reflection at its front, absorbs 2.5 by direct transitions. With only the radiative loss of a perfect absorber with that gap, a film's efficiency would be 5.6%.", "Spin–orbit coupling, which is left out, narrows the least direct gap by 0.36 eV, and may move the onsets by as much. The Abbe number would be lower, with the edge so near to blue light. A solar cell's efficiency could be far from this one."]}, "run_times": {"this_property": ["HSE06 single point with band energies (10 atoms, 3×3×3 k-mesh, bands at 5 k-points): 18 s on 16 vCPUs (Intel Xeon).", "r²SCAN+rVV10 single point with independent-particle optics (10 atoms, 4×4×4 k-mesh, 109 bands, k·p interpolation between the k-points): 43 s on 4 vCPUs (Intel Xeon).", "r²SCAN+rVV10 single point with independent-particle optics (10 atoms, 4×4×4 k-mesh, 1 k-point for the optics, 26 empty bands): 24 s on 4 vCPUs (Intel Xeon).", "Together these used 9.3 vCPU-minutes."]}}